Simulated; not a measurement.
{"formula": "BaCu6Ge2S8", "space_group": "Pbcm", "property": "point defect", "of": {"defect": "La on Ba's site"}, "method": {"name": "DD-RSH-CAM supercell at one k-point, with the atoms held where r²SCAN left them after a search in PBEsol, and corrected for its size", "program": "VASP 6.6.1, with our DFT code for the band gap and the permittivities, and pydefect 0.10.1 for the correction", "known_error": "Seventeen donors' levels were 0.19 eV from measured ones on average, but the six deeper than 0.1 eV were 0.4 off and the worst 1.7."}, "notes": ["Charges from +1 to −3 were calculated, in a supercell of 136 atoms whose images lie 12.2 Å apart. There, at one mean-value k-point, away from Γ, VASP relaxed 20 defect structures with PBEsol, and then, with r²SCAN, the best at each charge that the defect held. A relaxation stops, often at its first step in the second functional, once it is predicted to gain under 4 meV more in the first or 8 meV in the second, and that gain is counted. One that runs out of steps may have up to 50 meV left. The size correction (after Kumagai and Oba) uses a static permittivity of 11.2 to 12.6 by axis.", "VASP then ran DD-RSH-CAM on five of the defect's structures and on the perfect cell, with the atoms held. Those are the states that were stable in r²SCAN or might become so, with any other spin that lay lowest in PBEsol but that neither of the two could hold, and the hybrid hasn't tested any other charge. The valence-band top is the perfect cell's highest level, moved by r²SCAN's step from its k-point to the true top, and the gap of 2.6 eV is DD-RSH-CAM's by our DFT code. DD-RSH-CAM's share of exact exchange falls from 100% at short range to 12% at long range, which is the inverse of the crystal's electronic permittivity, and is half way between at 0.4 Å. In our tests DD-RSH-CAM gives Cu₂O its measured gap, but makes those of CuCl, CuBr and CuI 0.5 to 0.8 eV too wide.", "This La has its usual valence at a charge of +1, so at −1 and −3 the last electrons may be trapped on the host's atoms beside it. Only the nearest neighbours are listed, so longer bonds may be left out.", "The remaining notes are on the crystal's structure and ground state.", "r²SCAN puts Cu's and Ag's filled d levels too high, so such a compound's gap is typically 0.6 to 1.1 eV too narrow, and can close."], "caution": "Some of these results are doubtful; see the notes after them.", "values": {"host_band_gap_eV": 2.58, "stable_charges": null, "transition_levels": [{"charges": "+1/-1", "above_valence_band_eV": 2.24, "below_conduction_band_eV": 0.34}, {"charges": "-1/-3", "above_valence_band_eV": null, "below_conduction_band_eV": null}]}, "structure": {"cell": {"a": 6.109, "b": 11.979, "c": 17.485}, "sites": [["Ba", "4d", 0.0693, 0.2281, 0.25], ["Cu", "8e", 0.0517, 0.0042, 0.6285], ["Cu", "8e", 0.4424, 0.5926, 0.5469], ["Cu", "8e", 0.4924, 0.2059, 0.1247], ["Ge", "4c", 0.0082, 0.25, 0], ["Ge", "4d", 0.4566, 0.9573, 0.25], ["S", "4d", 0.1903, 0.4962, 0.25], ["S", "4d", 0.4219, 0.7716, 0.25], ["S", "8e", 0.2251, 0.63, 0.0556], ["S", "8e", 0.2285, 0.1656, 0.584], ["S", "8e", 0.3128, 0.0269, 0.1404]], "relaxed_in": "r²SCAN", "starting_structure": "a calculated one from the Materials Project"}, "ground_state": {"method": "r²SCAN", "program": "our DFT code", "energy_above_hull_meV_per_atom": 24, "magnetic_order": "none"}, "notes_on_the_results": {"notes": ["The study in r²SCAN has these doubts. At a charge of −3, but for the move of the conduction-band bottom to HSE06's, electrons are bound hardly more deeply than in the perfect crystal, if at all, and may lie on the host. So that charge isn't counted. Whether a charge more negative than −1 is stable isn't known, since that turns on an energy that this method can't give. The hybrid ran only on its structures, so a level beside a charge of −3 isn't settled here either.", "As the Fermi level rises through the gap, the defect's charge seems to go from +1 to −1, then −3. (+1/−1) lies 2.24 eV above the valence-band top and 0.34 eV below the conduction-band bottom. It takes more than one electron at once (negative U), and there the charge 0 lies 0.20 eV higher. (−1/−3) isn't settled, and came out 2.41 eV above the valence-band top and 0.17 eV below the conduction-band bottom. It takes more than one electron at once (negative U), and there the charge −2 lies 0.33 eV higher.", "Counting from the valence-band top, the study from r²SCAN's energies, in HSE06's gap of 2.1 eV, has (+1/−1) at 1.65 eV; (−1/−3) at 1.98 eV. That puts (+1/−1) 0.44 eV and (−1/−3) 0.11 eV below HSE06's conduction-band bottom. Not all of that study's levels are settled.", "At a charge of +1, it has 8 S at 2.98 to 3.27 Å and 4 Cu at 3.30 to 3.54 Å, where Ba had 8 S at 3.05 to 3.42 Å and 4 Cu at 3.40 to 3.58 Å. At a charge of −1, it has 6 S at 2.72 to 3.18 Å and 4 Cu at 3.38 to 3.66 Å, where Ba had 8 S at 3.05 to 3.42 Å and 4 Cu at 3.40 to 3.58 Å (of which 2 S are now 3.73 Å away), and one S atom has moved 1.0 Å off its site. At a charge of −3, it has 6 S at 2.73 to 3.17 Å and 4 Cu at 3.37 to 3.68 Å, where Ba had 8 S at 3.05 to 3.42 Å and 4 Cu at 3.40 to 3.58 Å (of which 2 S are now 3.74 Å away), and one S atom has moved 1.0 Å off its site.", "At a charge of −3, DD-RSH-CAM leaves a force of 0.7 eV/Å, net of any in the perfect cell, on an atom, so that state might gain up to some tenths of an eV by relaxing.", "Where La has a partly filled d or f shell, its levels are less sure, since its structures and spins come from semilocal functionals, and a hybrid too can misplace such a shell. That near the conduction-band bottom, and at so high a charge, (−1/−3) may not lie in the gap at all, given the error of the correction for the cell's size."]}, "run_times": {"this_property": ["Our DFT code, r²SCAN DFPT permittivity and Born charges with their ground state (68 atoms, 24 k-points, further k-points of its own for the field's response): 7.8 min on 16 vCPUs (AMD EPYC).", "Our DFT code, RPA@r²SCAN dielectric matrix at one q-point with its ground state (68 atoms, 2 k-points, 5,337 empty bands, 100 eV screening cutoff): 55 min on 16 vCPUs (AMD EPYC).", "Our DFT code, DD-RSH-CAM single point (68 atoms, 4 k-points): 11 min on 32 vCPUs (AMD EPYC).", "Our DFT code, DD-RSH-CAM's screened stand-in single point with band energies (68 atoms, 4 k-points, bands at 3 k-points): 15 min on 32 vCPUs (AMD EPYC).", "Our DFT code, r²SCAN single point (68 atoms, 8 k-points): 21 s on 16 vCPUs (AMD EPYC).", "Our DFT code, HSE06 single point with band energies (68 atoms, 4 k-points, bands at 3 k-points): 11 min on 32 vCPUs (AMD EPYC).", "Our DFT code, r²SCAN single point with band energies (68 atoms, 20 k-points, bands at 4 k-points): 33 s on 16 vCPUs (AMD EPYC).", "Our DFT code, r²SCAN DFPT Γ-point phonons, permittivity and Born charges with their ground state (68 atoms, 24 k-points, further k-points of its own for the field's response): 22 min on 16 vCPUs (AMD EPYC).", "pydefect, finite-size charge corrections, 31 runs: 2 to 6 s each on 4 vCPUs, summing to 82 s.", "Its runs, timed or not, include those on the perfect crystal, and the semilocal search for the defect's structures."]}}